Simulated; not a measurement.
{"formula": "CsNaCdCl4", "space_group": "P2_1/m", "property": "spin–orbit splittings at the band edges", "method": {"name": "r²SCAN with spin–orbit coupling", "program": "dft", "known_error": "In our tests on 11 semiconductors with no atom heavier than tellurium, r²SCAN's split-off energies were typically 5% under the measured ones (in Carrier and Wei, arXiv:cond-mat/0403409), while its gaps are usually too narrow, and its spin splittings have had only one test against measurement (Sakano et al., arXiv:1205.3005)."}, "notes": ["The bands, and so the gap, were made self-consistent with spin–orbit coupling, with no atom moved.", "The crystal has an inversion, which with time reversal keeps every level twofold, so no band's spins are split.", "Coordinates of k are in the reciprocal axes of the conventional cell.", "The remaining notes are on the crystal's structure and ground state.", "The gap of a halide in r²SCAN+rVV10 is typically 25 to 35% too narrow, by our tests."], "values": {"r²SCAN_gap_without_the_coupling_eV": 4.49, "r²SCAN_gap_with_the_coupling_eV": 4.48, "valence_top_at": "near k = (0.17, 0, −0.25)", "conduction_bottom_at": "Γ", "valence_spin_splitting_meV": 0, "valence_spin_splitting_coefficient_α_eV_Å": 0, "conduction_spin_splitting_meV": 0, "conduction_spin_splitting_coefficient_α_eV_Å": 0}, "structure": {"cell": {"a": 6.704, "b": 7.137, "c": 9.277, "beta": 106.8}, "sites": [["Cs", "2e", 0.233, 0.25, 0.0525], ["Na", "2e", 0.163, 0.25, 0.5203], ["Cd", "2e", 0.7578, 0.25, 0.6701], ["Cl", "2e", 0.5045, 0.25, 0.423], ["Cl", "2e", 0.6477, 0.25, 0.8994], ["Cl", "4f", 0.0299, -0.0013, 0.7062]], "relaxed_in": "r²SCAN+rVV10", "starting_structure": "a calculated one from the Alexandria database"}, "ground_state": {"method": "r²SCAN+rVV10", "program": "dft", "energy_above_hull_meV_per_atom": 93, "magnetic_order": "none"}, "notes_on_the_results": {"notes": ["Without the coupling, neither edge is a threefold level that lies clear of the other bands, so no split-off energy is given."]}, "run_times": {"this_property": ["r²SCAN single point, 2 runs (14 atoms): 12 s (24 k-points) and 25 s (90 k-points) on 4 vCPUs (Intel Xeon).", "r²SCAN single point with band energies (14 atoms, 24 k-points, bands at 85 k-points): 22 s on 16 vCPUs (Intel Xeon).", "r²SCAN single point with band energies (14 atoms, 24 k-points, bands at 21 k-points): 18 s on 4 vCPUs (Intel Xeon).", "r²SCAN+SOC single point with band energies (14 atoms, 24 k-points, with a search for the band edges over many further k-points): 22 s on 16 vCPUs (Intel Xeon).", "Together these used 15 vCPU-minutes."]}}